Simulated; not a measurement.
{"formula": "TiMo5Ga2", "space_group": "P-4m2", "property": "plasma frequency and Fermi velocity", "method": {"name": "r²SCAN", "program": "The DFT code and BoltzTraP2 26.3.1", "known_error": "In our tests on 28 metals, its plasma frequencies missed the measured ones by 13% in the median and were mostly too high, most of all in the magnets Fe and FeSn, at 1.7 and 2.6 times the measured."}, "notes": ["BoltzTraP2 interpolated the bands from 1045 irreducible k-points. The sums over the Fermi surface are at 300 K, without spin–orbit coupling. The plasma frequency is Drude's, unscreened. All electrons are taken to have one mean free path λ, which isn't calculated. Correlations that make electrons heavier are left out."], "values": {"plasma_frequency_eV": 2.71, "rms_fermi_velocity_1e5_m_per_s": 2.75, "resistivity_times_mean_free_path_1e-16_ohm_m2": 20.0, "lowest_plasma_frequency_eV": 2.48, "highest_plasma_frequency_eV": 3.1, "resistivity_times_mean_free_path_along_best_axis_1e-16_ohm_m2": 15.1, "resistivity_times_mean_free_path_along_worst_axis_1e-16_ohm_m2": 23.8}, "structure": {"cell": {"a": 4.968, "c": 4.91}, "sites": [["Ti", "1a", 0, 0, 0], ["Mo", "1d", 0, 0, 0.5], ["Mo", "4k", 0.2504, 0.5, 0.254], ["Ga", "2g", 0, 0.5, 0.7542]], "relaxed_in": "r²SCAN", "starting_structure": "a calculated one from the Open Quantum Materials Database"}, "ground_state": {"method": "r²SCAN", "program": "dft", "energy_above_hull_meV_per_atom": 5, "magnetic_order": "none"}, "notes_on_the_results": {"notes": ["The plasma frequency is 2.48 eV in the ab plane and 3.10 along c, with a root mean square of 2.71. On their own k-mesh, these sums have 0.56 states per eV and atom at the Fermi level.", "The resistivity times λ is 23.8 × 10⁻¹⁶ Ω m² in the ab plane and 15.1 along c, with a harmonic mean of 20.0."]}, "run_times": {"this_property": ["r²SCAN single point with band energies, 2 runs (8 atoms, 360 k-points): 23 s (bands at 70 k-points) and 33 s (bands at 168 k-points) on 4 vCPUs (AMD EPYC).", "r²SCAN single point with band energies, 5 runs (8 atoms, 360 k-points): from 15 s (bands at 320 k-points) to 34 s (bands at 1,045 k-points) on 16 vCPUs (AMD EPYC), summing to 94 s.", "BoltzTraP2, band interpolation and Boltzmann transport, 4 runs (8 atoms): from 3 s (8 bands, 70 irreducible k-points) to 10 s (10 bands, 1,045 irreducible k-points) on 4 vCPUs (Intel Xeon), summing to 20 s.", "Together these used 30 vCPU-minutes."]}}